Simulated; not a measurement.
{"film": "Ni2Al3", "face": "Ni₂Al₃(10-11)", "precursor": "Ni(Me-amd)2", "co_reactants": ["Al(CH3CH(CH2)CH3)3"], "abbreviations": {"CH3CH(CH2)CH3": "isobutyl, C4H9", "HMe-amd": "N,N'-dimethylacetamidine, C4H10N2", "Me-amd": "N,N'-dimethylacetamidinate, C4H9N2"}, "about": "A calculated cycle of thermal atomic layer deposition (ALD), in growth on one face of the film itself, so it says nothing of nucleation on another material. Its values are calculated, and use a measurement only where they say so. The precursor and the process may never have been tried, and volatility wasn't calculated. * marks an adsorbed species, (g) a gas and (s) a solid. Formulas show which atoms are joined, and no multiple bonds.", "caveat": "In rev-vdW-DF2's tests of this slab with Cl, CO and an adatom, a finer k-mesh than the energies' moved an energy of adsorption by up to 0.01 eV (0.9%), a wider cell (where the site was the same) by 0.01 eV (0.9%), and more held layers by 0.04 eV (2.9%), where the percentages are of those energies' mean size.", "series": ["Thermal ALD on Ni₂Al₃(10-11) with Al(CH3CH(CH2)CH3)3, in which the metal's precursor changes", "Thermal ALD on Ni₂Al₃(10-11) from Ni(Me-amd)2, in which the co-reactant changes", "Thermal ALD from Ni(Me-amd)2 and Al(CH3CH(CH2)CH3)3, in which the film or its face changes"], "conditions": "Ni(Me-amd)2 at 10 Pa for 2 s, then Al(CH3CH(CH2)CH3)3 at 100 Pa for 10 s, each followed by 5 s in vacuum.", "method": {"slab": "The slab was cut from the crystal at rev-vdW-DF2's lattice (a = 4.023, c = 4.895 Å), and is 8.5 Å thick, with its lowest 56% of atoms held and Al outermost. In rev-vdW-DF2 it had the lowest surface energy of 27 endings of 9 low-index faces that aren't polar, each in its smallest cell, at chemical potentials midway between those of the film's equilibria with its two neighbouring solids.", "dft": "Plane-wave PAW DFT in our DFT code. Each adsorbed fragment and each step was calculated alone on a slab about 11 to 14 Å wide. Learned potentials proposed poses and paths, and rev-vdW-DF2 gave the structures and the adsorbates' harmonic vibrations. r²SCAN+rVV10, optB88-vdW and RPBE are single points on those. optB88-vdW is close kin to rev-vdW-DF2, so their agreement shows little. RPBE has no dispersion, and can leave a molecule unbound on those structures, which acts as a false barrier to its landing, so its kinetics means little for bulky precursors.", "network": "The steps were listed by rule: the loss of each ligand, the scissions of small fragments, chosen transfers of H and of ligands, and the ways to volatile products. A step outside that list may be faster. A metal complex or silane that any of our cycles doses is taken only in the pose in which it lands, even where a step makes it on the face. Some have a form that is lower by 0.2 to about 2 eV, so such a step can be far too slow. A larger ligand breaks down only by the one or two routes that a rough search with the learned potential PET-MAD found easiest, and takes H in one order. That choice matters: for one Ru precursor, adding other cycles' carbon fragments cut the growth 7 to 600 times, and the precursor's own deposition thousands of times. The co-reactant by itself runs on all this cycle's steps, which depend on the precursor's ligands, so its own deposit, and whether growth counts as self-limited, can differ greatly between cycles on one face.", "rates": "Harmonic transition-state theory, on the adsorbates' own modes less a saddle's lowest, with those under 50 cm⁻¹ raised to that, and ideal gases with their full entropy. There's no tunnelling, and equivalent paths count once. Diffusion and a molecule's landing in its adsorbed state are assumed to have no barrier. An atom joins or leaves a solid, with no barrier, as a bare adatom. On a flat face a lone one usually lies well above the solid, so the last ligand may leave more easily at a real step or island. A metal atom can also do so with one of the face's O, as at a kink, and in a further run with one halogen. Either can give etching, which may or may not be real. Where DFT's layers of a compound film's own elements, or of Al or Zn, gather into islands, atoms also pass straight between those and the solids, which can speed etching as well as growth, though a step's values are a lone adatom's. Other atoms first have to leave theirs.", "simulation": "Our own mean-field rate equations, with 15 sites a nm² and nothing fitted to measurements, ran from the clean face for up to 100 cycles. Residues can go on building up for thousands, so even a growth that isn't marked as still changing may later fall, or stop. By-products never return, one with a metal, Si or B but no C or H leaves no faster than its vapour pressure in that functional allows (where it isn't also a reactant, and the calculated solids and 100 Pa of O2 can make it up; RPBE's is often many powers of ten above the others', and can give false etching), and the face keeps its structure. In a cycle, residues stay on top and block the face, and a solid that their chemical potentials favour is only noted. The precursor was also run by itself, on the steps that all its cycles on this face share, and once more with its metal's carbides, nitrides, oxides and phosphides free to grow and one atomic layer of the film within reach. Any carbon of its own can also become graphite, with no barrier, in a third such run, and in no other. In those three its own O, and its N except on a nitride, are crowded as its other fragments are. No other solid has a surface of its own, so the model can miss the growth of an oxide that ends a real window. The cycles ended sooner only where they repeated exactly, or were very slow to integrate. Any others are marked as still changing if their deposit varied by over 5% plus 0.005 atoms a nm² in the last 30, unless they swing. A swing's mean can depend on the time steps. The metal and each calculated compound of the film's two elements can grow, with no barrier to nucleation or to mixing, though a bare metal atom reaches a compound only through its pure solid, and one atomic layer of the earlier film can react in each cycle, or in the whole of a reactant's run by itself. Many windows rest on that depth. Bare foreign adatoms that are under 1e-20 a site name no solid, unless the face also holds islands of them, or bare carbon chains.", "crowding": "A fragment's binding weakens as in DFT's layers of it, or of one with the same two or more atoms other than H, and steeply beyond the densest, which a small cell can make too sharp for a large ligand. Any other, and NH3, is raised by the layer's spreading pressure times its van der Waals footprint, and if it's volatile by at most its binding. Any attraction in DFT's layers is left out, unless single atoms gather into islands. A gas with a calculated vapour pressure counts as volatile above 1e-4 Pa, a sharp switch that can itself start or stop the growth. Only this cycle's own layers lend their curves, so another cycle on this face may crowd the same fragment differently. A molecule that may lie on top of the layer takes almost no room, so one that evaporates slowly can pile up past a layer. A metal complex's saddle is raised as its reactants are, and any other by the mean of its two sides. There are no hydrogen bonds between unlike species, so NH3 and H2O are hindered too much. In 5678 of our rev-vdW-DF2 calculations of a fragment or a saddle in a layer of another, made after this rule was chosen, the mean rise was 0.52 eV, and 0.80 eV by this rule, whose mean error was 0.50 eV (77% of the rises' mean size). 40% of those layers were of O, CO, Cl or F, and 75% on pure metals. A full layer can jam, since a step's products need their whole size in it, which can give a false lack of growth. Growth can be very sensitive to those sizes: making one residue 7% smaller cut one cycle's a hundredfold, and giving fragments that differ only in H their own sizes, in place of one, moved some onsets by over 200 K, in several functionals alike. The model also assumes that H crowds only H, that bare metal atoms crowd only each other, that a co-reactant's own O, N, halogen, Si, B, Al or Zn species crowd only each other (but for O beside a halide or oxide precursor), and that all the rest crowd each other. In DFT's layers those groups do crowd each other. The assumption stands in for a real layer's defects and for reactions on top of it, so the groups' amounts can add up to more than a real face holds. One further run has a single group. Where a layer was calculated in two cells, and its lone fragment binds more strongly in the wider one than in the narrower, that gain is left out, as is any smaller repulsion."}, "checks_against_measurements": ["This model missed our pass mark against published processes (70% of each outcome right, and temperatures within 50 K, better than guessing their median and 75% in order). So did an earlier version, whose cases guided its changes. It ran at its own doses, on flat faces, and is fitted to no case, but wasn't built blind to any. Growth counted, self-limited or not, at any temperature that the paper tried, unless one foreign solid stayed favoured. The figures are rev-vdW-DF2's. Its new cases are too few for a pass. Of 6 processes that grew the metal, it grew it in 3, but all of those are just old cases with one more dose. In 6 that grew an oxide or a nitride, it grew no metal, but nothing else either. For 7 precursors, its temperatures of decomposition were a mean 219 K from the published ones (42% of the absolute temperature; +162 K with its sign), or 120 K (23%; +40 K) if their carbon can become graphite, against 85 K for guessing their median. Many of the published ones are only upper bounds, and one is disputed. On the old cases, which are no test of the changes, it grew the metal in 19 of the 24 that did (RPBE in 4, and rev-vdW-DF2 in 2 if every adsorbate crowds every other), and wrongly in 3 of the 11 that didn't. It was off by 78 K (16%; +58 K) in 18 lowest reported temperatures of growth, against 47 K for guessing, and by 267 K (50%; +255 K) in 8 of decomposition, or 126 K (24%; +37 K) with graphite, against 86 K. Temperatures outside 50 to 650 °C count as those ends, and without graphite 9 of the 15 precursors didn't decompose below 650 °C. Most of the processes that grew the metal burn the ligands of Ru, Rh or Ir, and none confirms the model's growth from a chloride, or of a silicide or an aluminide.", "The model also missed our pass mark on published processes for Co, Cu, Ni, Pt, W and four nitrides, with no silicide or aluminide among them. They were listed beforehand, but the model was then changed after runs on closely related cycles, and a few weren't calculated. In rev-vdW-DF2 it grew the metal in 13 of 15 that did (7 if every adsorbate crowds every other, and 4 in RPBE), though two of those were only a Cu precursor's own decomposition. The count stayed at 13 until more of nitrogen's steps were added, which made it 14, but that came after these results had been seen, so the gain is no test. It grew the metal in just 2 of 12 more that had been set aside as poorer tests. It grew a conducting nitride in 2 of 10 that did, and only from 450 °C. Of 28 that gave an oxide, another nitride or nothing, it wrongly grew the conductor in 11 (4 with that crowding), and nothing in 14. With O₂ or O₃ as the only co-reactant, all 12 processes of Co, Cu, Ni and W really gave oxides, but it gave the metal in 7. It was off by a mean 122 K (23% of the absolute temperature; +89 K with its sign) in 11 lowest reported temperatures of growth, most of all on the nitrides, against 79 K for guessing their median. In 11 temperatures of decomposition, many only bounds and none on Cu or Ni, it was off by 264 K (51%; +264 K), or 135 K (26%; +84 K) with graphite, against 66 K. Those figures count as 650 °C the 2 that didn't grow below that, and the 7 that didn't decompose (1 with graphite).", "Against the tabulated enthalpies of 26 whole reactions of 12 precursors (halides, carbonyls and RuO₄), for each molecule of precursor, the mean absolute error was 1.57 eV (47% of the mean size) in rev-vdW-DF2, 1.59 (47%) in r²SCAN+rVV10, 1.94 (57%) in optB88-vdW and 1.76 (52%) in RPBE. Every one was too far uphill in every method, so the methods' spread doesn't show this error. VASP repeated three of them in all but RPBE, and was a further 0.05 to 0.36 eV uphill (2% to 13% of the error). In rev-vdW-DF2, 93 differences between them of over 0.3 eV (5.1 on average) were 15% off, and 95% had the right sign. So rev-vdW-DF2 missed our pass mark (0.5 eV and 15%). For 3 that burn two precursors' ligands, the mean absolute error was 5.53 eV (8.9% of the mean size) in rev-vdW-DF2, 4.46 (7.1%) in r²SCAN+rVV10, 5.67 (9.1%) in optB88-vdW and 4.88 (7.8%) in RPBE. So rev-vdW-DF2 missed our pass mark (the same).", "Against 15 barriers of small molecules on Ru, Rh, Ir and NiAl, derived from measurements (three are those of functionals that match molecular beams, one of them RPBE), the mean absolute error was 0.41 eV (46% of the mean size) in rev-vdW-DF2, 0.50 (55%) in r²SCAN+rVV10, 0.35 (39%) in optB88-vdW and 0.16 (18%) in RPBE. On average rev-vdW-DF2 put the 7 from the gas 0.56 eV (77%) too low, the 5 splittings on the surface 0.29 eV (31%) too low and the 3 recombinations 0.28 eV (22%) too high. In rev-vdW-DF2, 29 differences between them of over 0.2 eV (0.87 on average) were 58% off, and 86% had the right sign. So rev-vdW-DF2 missed our pass mark (0.2 eV and 25%, with differences under 50% off and 85% right in sign). RPBE met it. Trends between faces are barely tested. No measured case had a halogen, a precursor or a large ligand, or was on Mo or a silicide.", "Against 9 binding energies of H, O and small molecules on Ru, Rh and Ir, derived from measurements, the mean absolute error was 0.33 eV (29% of the mean size) in rev-vdW-DF2, 0.49 (43%) in r²SCAN+rVV10, 0.33 (29%) in optB88-vdW and 0.29 (25%) in RPBE. In rev-vdW-DF2, all of them were too strong. RPBE's error is mostly that of NH₃ and two alkanes, which it binds too weakly or not at all. In rev-vdW-DF2, 7 differences between them of over 0.2 eV (0.61 on average) were 25% off, and 100% had the right sign. So rev-vdW-DF2 missed our pass mark (0.2 eV and 25%, with differences under 50% off and 85% right in sign). Trends between faces are barely tested. No measured case had a halogen, a precursor or a large ligand, or was on Mo or a compound."], "this_network": {"fragments": 67, "steps": {"with a saddle": 100, "with no saddle on their lowest proposed path": 1}, "layers": 15}, "how_steps_are_given": "Each functional's list is the reaction energy and the barrier (electronic, in eV), and log10 of the rate constant per second at 200, 300 and 400 °C. All are for the bare face, and count from reactants that lie apart, so crowding changes them. A rate is the constant times each reactant's coverage, and a landing's is for one site at its dose's pressure. The bonds and the prefactor are rev-vdW-DF2's, and the prefactor goes with the electronic barrier at 300 °C. The lists of fastest steps rank only scissions, chosen transfers and desorption, and not additions or most other reverse steps, which may be faster.", "cycle": {"simulation": "rev-vdW-DF2's at 100 °C", "outcome": "unlimited growth, off the film's composition, with solid C favoured; the co-reactant by itself, from the clean face, goes on depositing its own metal", "its last cycle's balance for each Ni atom, to two figures, without traces but with side reactions, which an endless supply of gas can make huge": "Ni(Me-amd)2(g) → Ni(s) + 0.89 CH3NC(CH3)NCH2(g) + 1.1 CH3CHNCH3(g) + 1.1 HCN(g) + H2(g)", "doubt": "For its gases to leave at 100 °C, the model's crowding has to weaken their binding: HCN's by at least 1.1 eV and CH3NC(CH3)NCH2's by at least 2.5 eV. On a real face they may stay, or react in another way.", "route": "One closed route along that cycle's net flows, for one unit of Ni. Others run beside it, so its net reaction needn't be the balance. On balance this route takes up no Al(CH3CH(CH2)CH3)3.", "net": {"reaction": "Ni(Me-amd)2(g) → Ni(s) + CH3NC(CH3)NCH2(g) + CH3CHNCH3(g) + HCN(g) + H2(g)", "electronic energy, and free energy at 200, 300 and 400 °C with each gas at 1 bar, in eV": {"rev-vdW-DF2": [2.37, -0.15, -0.59, -1.03], "r²SCAN+rVV10": [2.72, 0.2, -0.25, -0.69], "optB88-vdW": [2.32, -0.2, -0.64, -1.08], "RPBE": [1.7, -0.82, -1.26, -1.71]}, "agreement": "The functionals agree on the sign at 300 °C, where they differ by up to 1.01 eV, or 147% of its mean size.", "by_other_methods": {"about": "Enthalpy at 298 K, partly from measurement. The gases and the solid's free atoms are in each method, in Gaussians, with rev-vdW-DF2's vibrations. The atoms condense by their elements' measured enthalpies of sublimation (CRC Handbook, 2000), and a compound forms from its elements in rev-vdW-DF2. It has no spin–orbit coupling, whose lowering of a heavy atom would put deposition further downhill. No rate or simulation uses it. Against the tabulated enthalpies of 12 reductions of gaseous halides and oxides by H₂, the mean absolute error was 0.46 eV (20% of the mean size) in ωB97M-V, 0.55 (23%) in ωB97M(2) and 0.35 (15%) in CCSD(T). So ωB97M-V missed our pass mark (0.5 eV and 15%). On the 26 reactions by which the slabs' methods were checked, the mean absolute error was 0.72 eV (21% of the mean size) in ωB97M-V, 0.85 (25%) in ωB97M(2) and 0.32 (9.4%) in CCSD(T). On the 3 that burn ligands, the mean absolute error was 1.68 eV (2.7% of the mean size) in ωB97M-V, 1.68 (2.7%) in ωB97M(2) and 0.32 (2.1%) in CCSD(T) (on the 1 that gave a value). No scored case had Rh or Ir. The double hybrid ωB97M(2) can break down on Ni and Co complexes: it gives 4.0 eV for Ni(CO)4 → Ni + 4 CO, over twice CCSD(T)'s 1.9. No scored case had Co.", "enthalpy_at_25_°C_eV": {"CCSD(T)": 2.02, "ωB97M-V": 1.62, "ωB97M(2)": 2.48}}}, "doses": [{"dose": "Ni(Me-amd)2", "sum": "Ni(Me-amd)2(g) → Ni(s) + CH3NC(CH3)NCH2(g) + CH3CHNCH3(g) + 1/2 H2(g) + CH2N*", "steps": [{"step": "Ni(Me-amd)2(g) → Ni(Me-amd)2*", "rev-vdW-DF2": [-5.42, 0.0, 3.7, 3.7, 3.7], "r²SCAN+rVV10": [-5.64, 0.0, 3.7, 3.7, 3.7], "optB88-vdW": [-5.56, 0.0, 3.7, 3.7, 3.7], "RPBE": [-3.2, 0.0, 3.7, 3.7, 3.7]}, {"step": "Ni(Me-amd)2* → Ni(Me-amd)* + Me-amd*", "note": "Its lowest proposed path had no saddle. Any further barrier is the height of a pose on that path over the lowest one.", "rev-vdW-DF2": [-1.15, 0.11, 11.2, 11.5, 11.7], "r²SCAN+rVV10": [-1.14, 0.1, 11.4, 11.6, 11.8], "optB88-vdW": [-1.19, 0.08, 11.6, 11.8, 11.9], "RPBE": [-1.51, 0.07, 11.7, 11.8, 12.0], "log10_prefactor": 12.5}, {"step": "Ni(Me-amd)* → Ni(CH3NC(CH3)NCH2)* + H*", "rev-vdW-DF2": [-0.23, 0.66, 7.1, 8.1, 8.8], "r²SCAN+rVV10": [-0.22, 0.59, 7.9, 8.8, 9.4], "optB88-vdW": [-0.29, 0.74, 6.3, 7.4, 8.3], "RPBE": [-0.11, 0.74, 6.3, 7.4, 8.2], "bonds_at_the_saddle": "C–H 1.69 Å", "log10_prefactor": 13.9}, {"step": "Ni(CH3NC(CH3)NCH2)* → Ni* + CH3NC(CH3)NCH2*", "rev-vdW-DF2": [-0.21, 0.67, 5.4, 6.6, 7.5], "r²SCAN+rVV10": [-0.12, 0.78, 4.1, 5.6, 6.6], "optB88-vdW": [-0.25, 0.65, 5.5, 6.7, 7.6], "RPBE": [-0.38, 0.59, 6.2, 7.3, 8.1], "bonds_at_the_saddle": "Ni–N 3.17 Å", "log10_prefactor": 12.5}, {"step": "Me-amd* → CH3CNCH3* + CH3N*", "rev-vdW-DF2": [-0.53, 0.58, 6.9, 7.8, 8.5], "r²SCAN+rVV10": [-0.58, 0.67, 5.9, 7.0, 7.8], "optB88-vdW": [-0.63, 0.51, 7.6, 8.4, 9.0], "RPBE": [-0.17, 0.84, 4.1, 5.6, 6.6], "bonds_at_the_saddle": "N–C 1.96 Å", "log10_prefactor": 12.9}, {"step": "CH3NC(CH3)NCH2* → CH3NC(CH3)NCH2(g)", "rev-vdW-DF2": [4.07, 4.07, -23.0, -15.6, -10.4], "r²SCAN+rVV10": [4.34, 4.34, -25.9, -18.0, -12.5], "optB88-vdW": [4.17, 4.17, -24.0, -16.4, -11.1], "RPBE": [2.93, 2.93, -10.8, -5.6, -1.9], "log10_prefactor": 20.2}, {"step": "CH3N* → CH2N* + H*", "rev-vdW-DF2": [0.03, 0.8, 5.5, 6.8, 7.7], "r²SCAN+rVV10": [-0.03, 0.9, 4.4, 5.9, 6.9], "optB88-vdW": [-0.02, 0.77, 5.8, 7.0, 7.9], "RPBE": [0.1, 0.75, 6.1, 7.2, 8.0], "bonds_at_the_saddle": "C–H 1.70 Å", "log10_prefactor": 13.8}, {"step": "CH3CNCH3* + H* → CH3CHNCH3*", "rev-vdW-DF2": [-0.03, 0.54, 7.7, 8.7, 9.4], "r²SCAN+rVV10": [0.04, 0.62, 6.9, 8.0, 8.8], "optB88-vdW": [0.02, 0.59, 7.1, 8.2, 9.0], "RPBE": [-0.2, 0.31, 10.2, 10.7, 11.2], "bonds_at_the_saddle": "C–H 1.55 Å", "log10_prefactor": 13.4}, {"step": "CH3CHNCH3* → CH3CHNCH3(g)", "rev-vdW-DF2": [2.3, 2.3, -5.6, -1.4, 1.4], "r²SCAN+rVV10": [2.42, 2.42, -6.9, -2.5, 0.5], "optB88-vdW": [2.39, 2.39, -6.5, -2.2, 0.8], "RPBE": [1.36, 1.36, 4.5, 6.9, 8.5], "log10_prefactor": 18.8}, {"step": "2 H* → H2*", "times": "1/2", "rev-vdW-DF2": [0.8, 1.05, 2.4, 4.2, 5.6], "r²SCAN+rVV10": [0.92, 1.19, 0.9, 3.0, 4.5], "optB88-vdW": [0.87, 1.13, 1.5, 3.5, 5.0], "RPBE": [0.73, 1.05, 2.3, 4.2, 5.6], "bonds_at_the_saddle": "H–H 0.92 Å", "log10_prefactor": 13.4}, {"step": "H2* → H2(g)", "times": "1/2", "rev-vdW-DF2": [0.05, 0.05, 11.5, 11.4, 11.3], "r²SCAN+rVV10": [0.05, 0.05, 11.5, 11.4, 11.3], "optB88-vdW": [0.06, 0.06, 11.3, 11.3, 11.2], "RPBE": [-0.01, 0.0, 12.1, 11.9, 11.8], "log10_prefactor": 11.8}, {"step": "Ni* → Ni(s)", "reaction_energy_eV": {"rev-vdW-DF2": 0.06, "r²SCAN+rVV10": -0.2, "optB88-vdW": 0.13, "RPBE": 0.2}}]}, {"dose": "Al(CH3CH(CH2)CH3)3", "sum": "CH2N* → HCN(g) + 1/2 H2(g)", "steps": [{"step": "CH2N* → HCN* + H*", "rev-vdW-DF2": [0.16, 1.25, 1.2, 3.3, 4.8], "r²SCAN+rVV10": [0.2, 1.31, 0.7, 2.9, 4.4], "optB88-vdW": [0.07, 1.22, 1.6, 3.6, 5.1], "RPBE": [0.24, 1.31, 0.6, 2.8, 4.4], "bonds_at_the_saddle": "C–H 1.92 Å", "log10_prefactor": 14.4}, {"step": "HCN* → HCN(g)", "rev-vdW-DF2": [2.47, 2.47, -8.6, -4.1, -0.9], "r²SCAN+rVV10": [2.66, 2.66, -10.7, -5.8, -2.4], "optB88-vdW": [2.54, 2.54, -9.4, -4.7, -1.5], "RPBE": [1.73, 1.73, -0.8, 2.4, 4.6], "log10_prefactor": 17.6}, {"step": "2 H* → H2*", "times": "1/2", "values": "as above"}, {"step": "H2* → H2(g)", "times": "1/2", "values": "as above"}]}]}, "competing_reactions": {"fastest_steps_of_each_reactant_and_ligand": {"Ni(Me-amd)2*": [{"step": "Ni(Me-amd)2* → Ni(Me-amd)* + Me-amd*", "values": "as above"}, {"step": "Ni(Me-amd)2* → Ni(CH3NC(CH3)NCH2)(Me-amd)* + H*", "rev-vdW-DF2": [-0.66, 1.34, 0.5, 2.8, 4.4], "r²SCAN+rVV10": [-0.62, 1.5, -1.2, 1.4, 3.2], "optB88-vdW": [-0.79, 1.32, 0.7, 3.0, 4.5], "RPBE": [-0.49, 1.32, 0.7, 2.9, 4.5], "bonds_at_the_saddle": "C–H 2.14 Å", "log10_prefactor": 14.5}, {"step": "Ni(Me-amd)2* + H* → Ni(Me-amd)* + HMe-amd*", "note": "Its top is the highest of several saddles.", "rev-vdW-DF2": [-0.62, 1.47, -2.9, -0.3, 1.6], "r²SCAN+rVV10": [-0.59, 1.59, -4.2, -1.4, 0.7], "optB88-vdW": [-0.59, 1.54, -3.7, -0.9, 1.0], "RPBE": [-0.69, 1.74, -5.9, -2.7, -0.5], "bonds_at_the_saddle": "Ni–N 1.99 Å, N–H 1.53 Å", "log10_prefactor": 12.6}, {"step": "Ni(Me-amd)2* → Ni(Me-amd)2(g)", "rev-vdW-DF2": [5.42, 5.42, -35.3, -25.4, -18.4], "r²SCAN+rVV10": [5.64, 5.64, -37.6, -27.3, -20.0], "optB88-vdW": [5.56, 5.56, -36.7, -26.6, -19.4], "RPBE": [3.2, 3.2, -11.6, -5.9, -1.8], "log10_prefactor": 22.3}], "Al(CH3CH(CH2)CH3)3*": [{"step": "Al(CH3CH(CH2)CH3)3* → Al(CH3CH(CH2)CH3)2* + CH3CH(CH2)CH3*", "rev-vdW-DF2": [-0.86, 0.03, 12.5, 12.5, 12.5], "r²SCAN+rVV10": [-0.91, 0.06, 12.1, 12.3, 12.3], "optB88-vdW": [-0.84, 0.03, 12.5, 12.5, 12.6], "RPBE": [-1.04, 0.01, 12.7, 12.7, 12.7], "bonds_at_the_saddle": "Al–C 2.47 Å", "log10_prefactor": 12.8}, {"step": "Al(CH3CH(CH2)CH3)3* → Al(CH3CH(CH2)CH3)3(g)", "rev-vdW-DF2": [1.48, 1.48, 3.4, 6.1, 7.9], "r²SCAN+rVV10": [1.59, 1.59, 2.2, 5.1, 7.1], "optB88-vdW": [1.57, 1.57, 2.4, 5.3, 7.2], "RPBE": [-0.3, 0.0, 13.0, 13.1, 13.1], "log10_prefactor": 19.1}], "Me-amd*": [{"step": "Me-amd* → CH3CNCH3* + CH3N*", "values": "as above"}, {"step": "Me-amd* → CH3NC(CH3)NCH2* + H*", "rev-vdW-DF2": [-0.2, 1.17, 0.8, 2.6, 3.9], "r²SCAN+rVV10": [-0.2, 1.26, -0.2, 1.8, 3.2], "optB88-vdW": [-0.27, 1.16, 0.9, 2.7, 4.0], "RPBE": [-0.09, 1.68, -4.6, -1.8, 0.1], "bonds_at_the_saddle": "C–H 1.65 Å", "log10_prefactor": 12.9}], "CH3CH(CH2)CH3*": [{"step": "CH3CH(CH2)CH3* → CH3C(CH2)CH3* + H*", "rev-vdW-DF2": [-0.17, 0.89, 4.6, 6.1, 7.2], "r²SCAN+rVV10": [-0.14, 0.95, 4.0, 5.6, 6.7], "optB88-vdW": [-0.22, 0.88, 4.8, 6.2, 7.3], "RPBE": [-0.02, 0.94, 4.1, 5.7, 6.8], "bonds_at_the_saddle": "C–H 2.06 Å", "log10_prefactor": 14.0}]}, "the_precursor_alone": {"about": "One dose and purge of the precursor on the clean face at 400 °C, in rev-vdW-DF2's simulation.", "gases_given_off_less_taken_up_per_nm2": {"H2(g)": 34, "CH3CHNCH3(g)": 34, "Ni(Me-amd)2(g)": -31, "HCN(g)": 30, "CH3NC(CH3)NCH2(g)": 26, "CH3NCCH2(g)": 1.5, "C2H2(g)": 0.14}, "left_on_each_nm2": {"Ni*": 11, "N*": 5.7, "C*": 4.6, "CH*": 0.53, "Al(Me-amd)*": 0.28}, "doubt": "For its gases to leave at 400 °C, the model's crowding has to weaken their binding: CH3NC(CH3)NCH2's by at least 1.3 eV. On a real face they may stay, or react in another way.", "one_of_its_routes": "Ni(Me-amd)2(g) → Ni* + CH3NC(CH3)NCH2(g) + CH3CHNCH3(g) + HCN(g) + H2(g)", "steps": [{"step": "Ni(Me-amd)2(g) → Ni(Me-amd)2*", "values": "as above"}, {"step": "Ni(Me-amd)2* → Ni(Me-amd)* + Me-amd*", "values": "as above"}, {"step": "Ni(Me-amd)* → Ni(CH3NC(CH3)NCH2)* + H*", "values": "as above"}, {"step": "Ni(CH3NC(CH3)NCH2)* → Ni* + CH3NC(CH3)NCH2*", "values": "as above"}, {"step": "Me-amd* → CH3CNCH3* + CH3N*", "values": "as above"}, {"step": "CH3NC(CH3)NCH2* → CH3NC(CH3)NCH2(g)", "values": "as above"}, {"step": "CH3N* → CH2N* + H*", "values": "as above"}, {"step": "CH2N* → HCN* + H*", "values": "as above"}, {"step": "CH3CNCH3* + H* → CH3CHNCH3*", "values": "as above"}, {"step": "CH3CHNCH3* → CH3CHNCH3(g)", "values": "as above"}, {"step": "HCN* → HCN(g)", "values": "as above"}, {"step": "2 H* → H2*", "values": "as above"}, {"step": "H2* → H2(g)", "values": "as above"}]}, "by_thermodynamics": {"about": "Each reactant's most favourable overall reaction by itself or with the film, whatever its rate, among the calculated solids and this network's gases, by rev-vdW-DF2's free energy at 300 °C.", "Ni(Me-amd)2": {"reaction": "5 Ni2Al3(s) + Ni(Me-amd)2(g) → 11 NiAl(s) + 4 AlN(s) + 7/2 C(s) + 9/2 CH4(g)", "electronic energy, and free energy at 200, 300 and 400 °C with each gas at 1 bar, in eV": {"rev-vdW-DF2": [-14.89, -16.93, -17.27, -17.59], "r²SCAN+rVV10": [-16.04, -18.08, -18.42, -18.74], "optB88-vdW": [-15.31, -17.34, -17.68, -18.01], "RPBE": [-13.15, -15.18, -15.52, -15.85]}, "agreement": "The functionals agree on the sign at 300 °C, where they differ by up to 2.90 eV, or 17% of its mean size."}, "Al(CH3CH(CH2)CH3)3": {"reaction": "Al(CH3CH(CH2)CH3)3(g) → 1/4 Al4C3(s) + 9/2 C(s) + 27/4 CH4(g)", "electronic energy, and free energy at 200, 300 and 400 °C with each gas at 1 bar, in eV": {"rev-vdW-DF2": [-2.94, -6.81, -7.52, -8.21], "r²SCAN+rVV10": [-3.08, -6.95, -7.65, -8.34], "optB88-vdW": [-2.96, -6.83, -7.54, -8.23], "RPBE": [-3.07, -6.94, -7.64, -8.34]}, "agreement": "The functionals agree on the sign at 300 °C, where they differ by up to 0.13 eV, or 2% of its mean size."}}, "decomposition_in_the_gas": {"method": "Single points in Gaussian bases in our DFT code, on PBE0-D3(BJ) structures, for the single steps that a search with the learned potential OrbMol-v2 found likeliest. Saddles have transition-state theory's rates, and bonds that break without one a ceiling, from rejoining at every collision. The rates are for 10 Pa of the vapour in 100 Pa of N2, and are forward ones alone, so less is lost where the products rejoin. Surfaces, chains and routes of several steps aren't counted, and can be far faster. Against 5 measured rates of silanes' and aluminium alkyls' eliminations at high pressure, the rates were off by a mean factor of 18.1 in ωB97M-V, 19.8 in PBE0-D3(BJ) and 86.0 in r²SCAN-D4. As free-energy barriers, in ωB97M-V, 8 differences between them of over 0.2 eV (0.68 on average) were 29% off, and 100% had the right sign. So ωB97M-V missed our pass mark (tenfold, with differences under 50% off and 85% right in sign). No transition metal's rate was checked, nor the slowing at low pressure. These rates aren't in the simulation.", "Ni(Me-amd)2": {"fastest_at_400_°C": "Ni(Me-amd)2 → NiH(Me-amd) + CH3NC(CH3)NCH2", "doubts": ["Some of these results are doubtful; see the notes after them."], "log10 of a ceiling on the calculated channels' forward rate per second at 200, 300 and 400 °C": {"ωB97M-V": [-7.4, -2.3, 1.3], "PBE0-D3(BJ)": [-8.8, -3.4, 0.4], "r²SCAN-D4": [-7.5, -3.5, -0.3], "ωB97M(2)": [-10.5, -4.7, -1.8], "CCSD(T)": [-9.3, -5.1, -1.8]}, "notes_on_the_results": {"doubts": ["The fastest channel, Ni(Me-amd)2 → NiH(Me-amd) + CH3NC(CH3)NCH2, needs a change of spin, so its real rate may be lower by many powers of ten.", "ωB97M-V's energy of Ni(Me-amd)2 → NiH(Me-amd) + CH3NC(CH3)NCH2 is 43 kJ/mol below CCSD(T)'s 326 (both electronic), so the main value is unsure.", "The energy of Ni(Me-amd)2 → NiH(Me-amd) + CH3NC(CH3)NCH2 by ωB97M(2) lies 43 kJ/mol outside the other functionals' 283 to 305 (all electronic). Either side may be wrong."]}}, "Al(CH3CH(CH2)CH3)3": {"fastest_at_400_°C": "Al(CH3CH(CH2)CH3)3 → AlH(CH3CH(CH2)CH3)2 + CH3C(CH2)CH3", "doubts": ["Some of these results are doubtful; see the notes after them."], "log10 of the calculated channels' forward rate per second at 200, 300 and 400 °C": {"ωB97M-V": [1.4, 3.6, 5.1], "PBE0-D3(BJ)": [2.2, 4.3, 5.7], "r²SCAN-D4": [3.6, 5.4, 6.4], "ωB97M(2)": [1.1, 3.3, 4.9], "CCSD(T)": [1.1, 3.3, 4.9]}, "notes_on_the_results": {"doubts": ["This molecule is one of the check's. At 140 °C and high pressure, ωB97M-V's rate for single molecules is 280 times too fast."]}}}}, "simulated_growth": {"about": "Simulated every 25 °C. Growth is the metal's atoms a nm² in the last cycle, and counts from 0.15. It's unlimited, as in chemical vapour deposition, if it's over 30 or if a dose of the precursor by itself still deposits over a quarter as much after 200 to 1,900 s of it, on the shared steps, which lack any traps or routes that this cycle's add. That deposit may then still be changing, by tenfold or more. What one reactant deposits otherwise is named at about that share, and etching is a net loss of the metal. Such rates assume an endless supply of gas. Self-limited growth needn't be saturated, since the cycle may clear the residues that stop a reactant by itself. A window is where growth is self-limited, the metal's share of the deposit is within 9 at.% of the film's, the precursor doesn't go on depositing with its residues, and no foreign solid is named. One is named only if it's favoured at the end of every dose (in unlimited growth, of the precursor's), among the elements and the incomplete set of compounds, nearly all binary, that were calculated. The face also has to hold over one atom a nm² of each of its foreign elements, even if only in whole ligands, so a solid may be favoured within a window too. Of several, the one that gains most for each of its atoms is named, though another may be more stable. Where the cycles swing, and no solid passes that test in all of them, one that passes it in over half of them is named. All four functionals put every checked deposition from a halide, a carbonyl or RuO4 too far uphill, by about half of its enthalpy's mean size, so a lack of growth, or etching, may be false even where they agree.", "doubt": "Any metal from the precursor by itself grows at this compound face's rates, though it would soon cover the face, so such growth may be false. As the precursor lands, a ligand already lets go of much of its hold on the metal, so its binding includes that, and its first barriers aren't those of the whole molecule. Whether a search finds such a form is partly chance, and can make similar precursors' binding differ by over 2 eV. The precursor's carbon has no sink in the model's main runs, so any that stays shuts the face, and limits the growth by assumption. A lack of deposition by the precursor alone, or a window's upper end, is therefore no sign that it's stable. In the other limit, if its carbon can also become graphite with no barrier, which may be too easy, the precursor alone first goes on depositing at 100 °C in rev-vdW-DF2. Only bare C atoms and chains become graphite, so any other fragments can jam the face, and delay that by over 100 K. At 100 °C in RPBE, where no growth is given, Ni starts to deposit within 200 more cycles, though perhaps not as the pure film. A functional was run so long at one temperature at most, so growth may start late at others too. At 350 °C in r²SCAN+rVV10 the cycles don't settle, but swing, and their mean is given. Such swings need the model's uniform layer, and may not be real. Near or below the simulated amounts of C* and N*, DFT's layers rebuild the face or react, so their saturation is unsure, and a real face may go on reacting.", "rev-vdW-DF2": {"outcomes": {"50 to 75 °C": "no growth of Ni2Al3, with solid AlN favoured; the co-reactant by itself, from the clean face, goes on depositing its own metal", "100 to 125 °C": "unlimited growth, off the film's composition, with solid C favoured; the co-reactant by itself, from the clean face, goes on depositing its own metal", "150 to 225 °C": "no growth of Ni2Al3, with solid C favoured; the co-reactant by itself, from the clean face, goes on depositing its own metal", "250 °C": "no growth of Ni2Al3, with solid C favoured; the co-reactant by itself, from the clean face, goes on depositing its own metal; the precursor by itself deposits more if its residues can form Ni3C (which is unstable to its elements at 300 °C, and so stands for an impure film)", "275 °C": "growth, off the film's composition, with solid C favoured; the co-reactant by itself, from the clean face, goes on depositing its own metal; the precursor by itself deposits more if its residues can form Ni3C (which is unstable to its elements at 300 °C, and so stands for an impure film)", "300 to 375 °C": "growth, off the film's composition, with solid C favoured; the co-reactant by itself, from the clean face, goes on depositing its own metal", "400 to 425 °C": "growth, with solid C favoured; the co-reactant by itself, from the clean face, goes on depositing its own metal", "450 °C": "growth, off the film's composition, with solid C favoured; a dose converts or removes nearly all of the main solid within reach, so the amounts may depend on that assumed depth; the co-reactant by itself, from the clean face, goes on depositing its own metal", "475 to 525 °C": "growth, off the film's composition, with solid C favoured; the co-reactant by itself, from the clean face, goes on depositing its own metal", "550 to 625 °C": "the cycles deposit an excess of the co-reactant's metal, off the film's composition, with solid AlN favoured; the co-reactant by itself, from the clean face, goes on depositing its own metal", "650 °C": "the cycles deposit an excess of the co-reactant's metal, off the film's composition, with solid AlN favoured; a dose converts or removes nearly all of the main solid within reach, so the amounts may depend on that assumed depth; the co-reactant by itself, from the clean face, goes on depositing its own metal"}, "°C": [100, 150, 200, 250, 300, 350, 400], "Ni in a cycle": [0.94, 0.06, 0, 0.099, 0.92, 1.6, 1.7], "Al in a cycle": [0, 0, 0, 0, 0, 1.6, 2.0], "Ni from the precursor alone, with no sink for its carbon": [0.44, 0.015, 0, 0, 0.019, 0.026, 0.023], "the same if its residues can form solids": [0.44, 0.015, 0, 0.19, 0.076, 0, 0], "Ni from the precursor alone, if its residues can form solids, and its carbon graphite, with no barrier": [0.44, 0.015, 0, 0.19, 0.076, 0, 0], "atoms from Al(CH3CH(CH2)CH3)3 alone, in one dose after a long exposure of the clean face": [84, 1900, 28000, 57000, 55000, 170000, 460000], "still_changing_in_the_last_cycle": "75 to 150 and 275 to 425 °C", "earlier_cycles_that_did_grow_where_the_last_doesn't,_if_ten_or_more": {"150 °C": 70, "175 °C": 37}, "where_the_layer_swings_from_cycle_to_cycle_so_that_the_last_ones'_mean_is_given": "450 to 625 °C", "C left in broken ligands by its first dose": [11, 5.0, 5.2, 5.2, 4.8, 4.9, 5.2], "at_75_°C_where_the_cycles_give_no_growth": {"left_on_each_nm2": {"Ni*": 12, "CH2N*": 7.1, "Al(Me-amd)*": 2.2, "H*": 0.99}, "most_limiting_step": "CH2N* → HCN* + H*, in the dose and purge of Al(CH3CH(CH2)CH3)3. Its barrier on the bare face is 1.25 eV. Made ten times faster both ways, it raises the growth a few cycles later from 0.14 to 0.41, the most of 11 tried that pile up no residue. Over the last 20 of 200 more cycles the mean growth is 0.45 with that haste, and 0.14 without."}}, "r²SCAN+rVV10": {"outcomes": {"50 to 100 °C": "no growth of Ni2Al3, with solid AlN favoured; the co-reactant by itself, from the clean face, goes on depositing its own metal", "125 to 250 °C": "no growth of Ni2Al3, with solid C favoured; the co-reactant by itself, from the clean face, goes on depositing its own metal", "275 to 350 °C": "growth, off the film's composition, with solid C favoured; the co-reactant by itself, from the clean face, goes on depositing its own metal", "375 °C": "growth, with solid C favoured; the co-reactant by itself, from the clean face, goes on depositing its own metal", "400 to 425 °C": "growth, with solid C favoured; a dose converts or removes nearly all of the main solid within reach, so the amounts may depend on that assumed depth; the co-reactant by itself, from the clean face, goes on depositing its own metal", "450 to 500 °C": "growth, with solid C favoured; the co-reactant by itself, from the clean face, goes on depositing its own metal", "525 to 550 °C": "growth, off the film's composition, with solid C favoured; the co-reactant by itself, from the clean face, goes on depositing its own metal", "575 °C": "the cycles deposit an excess of the co-reactant's metal, off the film's composition, with solid AlN favoured; the co-reactant by itself, from the clean face, goes on depositing its own metal", "600 °C": "the cycles deposit an excess of the co-reactant's metal, off the film's composition, with solid C favoured; the co-reactant by itself, from the clean face, goes on depositing its own metal", "625 to 650 °C": "the cycles deposit an excess of the co-reactant's metal, off the film's composition, with solid AlN favoured; the co-reactant by itself, from the clean face, goes on depositing its own metal"}, "°C": [100, 150, 200, 250, 300, 350, 400], "Ni in a cycle": [0, 0, 0, 0, 0.67, 0.62, 1.3], "Al in a cycle": [0, 0, 0, 0, 0, 0.55, 1.6], "Ni from the precursor alone, with no sink for its carbon": [0, 0.0052, 0, 0, 0, 0.024, 0.02], "Ni from the precursor alone, if its residues can form solids, and its carbon graphite, with no barrier": [0, 0.0052, 0, 0, 0.021, 0.043, 0.016], "atoms from Al(CH3CH(CH2)CH3)3 alone, in one dose after a long exposure of the clean face": [21, 340, 5700, 55000, 66000, 97000, 320000], "still_changing_in_the_last_cycle": "100 to 150, 275 to 325, 425 and 600 to 625 °C", "earlier_cycles_that_did_grow_where_the_last_doesn't,_if_ten_or_more": {"125 °C": 45, "150 °C": 15, "175 °C": 12}, "where_the_layer_swings_from_cycle_to_cycle_so_that_the_last_ones'_mean_is_given": "350, 500 to 575 and 650 °C", "C left in broken ligands by its first dose": [14, 12, 5.3, 5.3, 4.9, 4.8, 4.9], "at_250_°C_where_the_cycles_give_no_growth": {"left_on_each_nm2": {"N*": 5.2, "CH*": 4.8, "Ni*": 2.0, "Al(Me-amd)*": 0.88}, "most_limiting_step": "The face is still slowly filling with C, of which the doses remove less than they bring."}}, "optB88-vdW": {"outcomes": {"50 to 75 °C": "no growth of Ni2Al3, with solid AlN favoured; the co-reactant by itself, from the clean face, goes on depositing its own metal", "100 to 250 °C": "no growth of Ni2Al3, with solid C favoured; the co-reactant by itself, from the clean face, goes on depositing its own metal", "275 to 350 °C": "growth, off the film's composition, with solid C favoured; the co-reactant by itself, from the clean face, goes on depositing its own metal", "375 to 475 °C": "growth, with solid C favoured; the co-reactant by itself, from the clean face, goes on depositing its own metal", "500 to 550 °C": "growth, off the film's composition, with solid C favoured; the co-reactant by itself, from the clean face, goes on depositing its own metal", "575 to 625 °C": "the cycles deposit an excess of the co-reactant's metal, off the film's composition, with solid C favoured; the co-reactant by itself, from the clean face, goes on depositing its own metal", "650 °C": "the cycles deposit an excess of the co-reactant's metal, off the film's composition, with solid AlN favoured; a dose converts or removes nearly all of the main solid within reach, so the amounts may depend on that assumed depth; the co-reactant by itself, from the clean face, goes on depositing its own metal"}, "°C": [100, 150, 200, 250, 300, 350, 400], "Ni in a cycle": [0.037, 0, 0, 0.031, 0.69, 1.5, 1.5], "Al in a cycle": [0, 0, 0, 0, 0, 1.4, 2.2], "Ni from the precursor alone, with no sink for its carbon": [0.024, 0, 0, 0, 0.0082, 0, 0.006], "Ni from the precursor alone, if its residues can form solids, and its carbon graphite, with no barrier": [0.024, 0, 0, 0.019, 0.021, 0, 0], "atoms from Al(CH3CH(CH2)CH3)3 alone, in one dose after a long exposure of the clean face": [52, 1000, 13000, 3600, 24000, 69000, 210000], "still_changing_in_the_last_cycle": "75 to 100, 275 and 325 to 400 °C", "earlier_cycles_that_did_grow_where_the_last_doesn't,_if_ten_or_more": {"100 °C": 34, "125 °C": 15}, "where_the_layer_swings_from_cycle_to_cycle_so_that_the_last_ones'_mean_is_given": "425 to 575 °C", "C left in broken ligands by its first dose": [9.7, 5.1, 5.3, 5.3, 5.0, 4.9, 5.3], "at_250_°C_where_the_cycles_give_no_growth": {"left_on_each_nm2": {"Ni*": 8.6, "N*": 5.5, "CH*": 2.9, "C*": 1.9}, "most_limiting_step": "CH* → C* + H*, in the dose and purge of Al(CH3CH(CH2)CH3)3. Its barrier on the bare face is 1.93 eV. Made ten times faster both ways, it raises the growth a few cycles later from 0.029 to 0.32, the most of 18 tried that pile up no residue. Over the last 20 of 200 more cycles the mean growth is 0.27 with that haste, and 0.0038 without."}}, "RPBE": {"outcomes": {"50 to 100 °C": "no growth of Ni2Al3, with solid AlN favoured", "125 °C": "unlimited growth, off the film's composition, with solid C favoured", "150 to 475 °C": "no growth of Ni2Al3, with solid C favoured", "500 to 650 °C": "no growth of Ni2Al3, with solid AlN favoured"}, "°C": [100, 150, 200, 250, 300, 350, 400], "Ni in a cycle": [0.061, 0.0052, 0, 0, 0, 0, 0], "Al in a cycle": [0, 0, 0, 0, 0, 0, 0], "Ni from the precursor alone, with no sink for its carbon": [0.37, 0, 0, 0, 0, 0, 0], "Ni from the precursor alone, if its residues can form solids, and its carbon graphite, with no barrier": [0.37, 0, 0, 0, 0, 0, 0.017], "still_changing_in_the_last_cycle": "100 to 175, 450 and 525 °C", "earlier_cycles_that_did_grow_where_the_last_doesn't,_if_ten_or_more": {"150 °C": 52, "175 °C": 65, "200 °C": 27}, "C left in broken ligands by its first dose": [5.8, 3.6, 3.8, 4.6, 3.7, 3.0, 2.9], "at_100_°C_where_the_cycles_give_no_growth": {"left_on_each_nm2": {"Ni*": 10, "CH2N*": 4.3, "N*": 1.2, "CH2*": 1.2}, "Ni in a cycle, as the mean of the last 20 of 200 more": 1.2, "most_limiting_step": "CH2N* → HCN* + H*, in the dose and purge of Al(CH3CH(CH2)CH3)3. Its barrier on the bare face is 1.31 eV. Made ten times faster both ways, it raises the growth a few cycles later from 0.072 to 15, the most of 13 tried that pile up no residue. Over the last 20 of 200 more cycles the mean growth is 11 with that haste, and 1.2 without."}}, "rev-vdW-DF2, if every adsorbate crowds every other": {"50 °C": "no growth of Ni2Al3, with solid AlN favoured", "75 to 200 °C": "no growth of Ni2Al3, with solid AlN favoured; the co-reactant by itself, from the clean face, goes on depositing its own metal", "225 to 300 °C": "no growth of Ni2Al3, with solid C favoured; the co-reactant by itself, from the clean face, goes on depositing its own metal", "325 °C": "no growth of Ni2Al3, with solid C favoured", "350 °C": "no growth of Ni2Al3, with solid AlN favoured", "375 to 650 °C": "no growth of Ni2Al3, with solid AlN favoured; the co-reactant by itself, from the clean face, goes on depositing its own metal"}}, "one_simulated_cycle": {"about": "Cycle 100 of rev-vdW-DF2's simulation at 100 °C, on each nm². Only the largest amounts are given.", "doses": [{"dose": "Ni(Me-amd)2", "gases_given_off_less_taken_up": {"CH3CHNCH3(g)": 1.0, "Ni(Me-amd)2(g)": -0.94, "CH3NC(CH3)NCH2(g)": 0.83, "H2(g)": 0.54, "HCN(g)": 0.34}, "left_after_its_purge": {"Ni*": 12, "CH2N*": 4.3, "N*": 1.9, "CH2*": 1.9, "Al(CH3CH(CH2)CH3)(Me-amd)*": 1.6, "H*": 0.94}, "change_in_solids": {"Ni(s)": 0.94}}, {"dose": "Al(CH3CH(CH2)CH3)3", "gases_given_off_less_taken_up": {"HCN(g)": 0.67, "H2(g)": 0.39, "CH3C(CH2)CH3(g)": 0.034, "Al(CH3CH(CH2)CH3)3(g)": -0.034, "Al(CH3CH(CH2)CH3)2(Me-amd)(g)": 0.034}, "left_after_its_purge": {"Ni*": 12, "CH2N*": 3.6, "N*": 1.9, "CH2*": 1.9, "Al(CH3CH(CH2)CH3)(Me-amd)*": 1.5, "H*": 0.88}, "change_in_solids": {}}]}, "simulated_window_up_to_400_°C": {"rev-vdW-DF2": "none", "r²SCAN+rVV10": "none", "optB88-vdW": "none", "RPBE": "none", "agreement": "No functional has one.", "rev-vdW-DF2, if every adsorbate crowds every other": "none"}}